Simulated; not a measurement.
{"formula": "CsHoZnSe3", "space_group": "Cmcm", "property": "relaxed structure and formation energy", "method": {"name": "r²SCAN+rVV10", "program": "our DFT code", "known_error": "On compounds with a large volume per atom in our tests, it missed measured formation enthalpies by 0.06 eV per atom and volumes by 1.7% on average. Its competing phases and elements may have used one too. Put on one zero, their energies agreed within 0.13 meV per atom in nine of ten, but about one magnetic run in fifty ended in another state."}, "notes": ["A learned potential took the relaxation's first steps, and DFT finished it. No distortion of lower symmetry was looked for, except any that an order of spins or orbitals brings, so the crystal may be unstable against one.", "The hull is built from a list of measured and predicted phases of these elements, in the same method. Most of those were relaxed by a learned potential and then loosely by DFT, which in a few left the potential's cell as it was.", "A label such as Se1 counts that element's sites, in the structure's order.", "The formation energy is relative to bcc Cs, hcp Ho (taken without spin, though weak 5d moments would lower that metal by about 20 meV per atom in r²SCAN with 4f frozen), hcp Zn and trigonal Se.", "Our list of phases has no other structure of this formula, so none was compared.", "Ho is calculated as trivalent, with its 4f electrons held in the core, so their moment and levels are left out. Its PAW file is pslibrary's, regenerated with an added f projector that was set by agreement with VASP.", "Holding 4f in the core leaves false steps in formation energy from one lanthanide to the next. The energy above the hull mostly cancels these steps. A frozen 4f shell overstates the lanthanides' contraction. In our r²SCAN tests against measured cells, insulators' volumes were typically 2% too large with Pr or Nd and 1 to 2% too small with Dy to Tm, against 0.5% too large with Y, La or Lu.", "The gap in r²SCAN+rVV10 is usually too narrow, but the 4f levels that are left out, above all Pr's and Tb's, can really lie inside a wide gap, and make the real one narrower still."], "structure": {"cell": {"a": 4.105, "b": 15.796, "c": 10.836}, "sites": [["Cs", "4c", 0, 0.2588, 0.25], ["Ho", "4a", 0, 0, 0], ["Zn", "4c", 0, 0.5407, 0.25], ["Se", "4c", 0, 0.946, 0.25], ["Se", "8f", 0, 0.3813, 0.5572]], "relaxed_in": "r²SCAN+rVV10", "before_relaxation": {"source": "a measured one from the Crystallography Open Database", "space_group": "Cmcm", "cell": {"a": 4.128, "b": 15.814, "c": 10.897}, "sites": [["Cs", "4c", 0, 0.259, 0.25], ["Ho", "4a", 0, 0, 0], ["Zn", "4c", 0, 0.5404, 0.25], ["Se", "4c", 0, 0.9455, 0.25], ["Se", "8f", 0, 0.3816, 0.5574]]}}, "values": {"formation_energy_eV_per_atom": -1.667, "energy_above_hull_meV_per_atom": 0, "band_gap_eV": 2.55, "gap_is_direct": false, "least_direct_gap_eV": 2.61, "density_g_per_cm3": 5.67, "volume_Å3_per_atom": 29.28, "magnetic_order_without_4f_moments": "none", "dimensions_of_bonding": 3, "is_polar": false, "nearest_neighbours_Å": {"Zn–Se": 2.42, "Ho–Se": 2.84, "Cs–Se": 3.6}, "neighbours": {"Cs": "8 Se (2 at 3.60, 4 at 3.67 and 2 at 3.85 Å)", "Ho": "6 Se (2 at 2.84 and 4 at 2.85 Å) [HoSe₆ octahedron]", "Zn": "4 Se (2 at 2.42 and 2 at 2.54 Å) [ZnSe₄ tetrahedron, angles 107 to 119°]", "Se1": "2 Zn at 2.54 Å (108° apart), 2 Ho at 2.84 Å and 2 Cs at 3.60 Å", "Se2": "1 Zn at 2.42 Å, 2 Ho at 2.85 Å and 3 Cs (2 at 3.67 and 1 at 3.85 Å)"}, "shortest_distances_of_other_pairs_Å": {"Ho–Zn": 3.46}, "lowest_mixture_of_other_formulas": [{"formula": "CsHoSe2", "space_group": "P6_3/mmc", "share_of_atoms": 0.667, "formation_energy_eV_per_atom": -2.042, "structure_is_by_analogy": true}, {"formula": "ZnSe", "space_group": "F-43m", "share_of_atoms": 0.333, "formation_energy_eV_per_atom": -0.828, "structure_is_from": "the Materials Project"}], "energy_above_that_mixture_meV_per_atom": -29}, "measured": ["Measured at 153 K: a = 4.128 Å, b = 15.814 Å and c = 10.897 Å (Mitchell et al., Inorganic Chemistry, 2002; COD 4317673). The relaxed volume is 1.2% smaller. In the measured cell, the relaxed fractional coordinates put every atom within 0.01 Å of its measured place.", "Measured: density 5.604 g/cm³ (orthorhombic, 153 K, calculated from lattice parameters).", "Measured: density 5.604 g/cm³ (orthorhombic, 153 K, X-ray density from lattice parameters).", "Measured: volume 29.64 Å³/atom (153 K, diffraction)."], "notes_on_the_results": {"notes": ["Through its 6 Se, Ho shares edges with 2 Ho and 4 Zn, and corners with 2 Ho (Ho–Se–Ho 145°). Through its 4 Se, Zn shares edges with 4 Ho, and corners with 2 Zn (Zn–Se–Zn 108°). That count leaves out Cs.", "The relaxed crystal is itself among the listed phases, one from the Materials Project, and the Materials Project or the COD lists a sample in its space group.", "No moments survive from a start with parallel spins.", "The band gap is indirect, from Γ to the zone-boundary point k = (0, 1, 0). The least direct gap lies at Γ. Here k is in the reciprocal axes of the conventional cell."]}, "run_times": {"relaxation_and_ground_state": ["The learned potential PET-OMat, first guess at the structure, which DFT may not use (12 atoms): 8 s on 4 vCPUs (AMD EPYC).", "Our DFT code, r²SCAN+rVV10 single point, 2 runs (12 atoms): 19 s (120 k-points) and 20 s (48 k-points, spin-polarised) on 4 vCPUs (AMD EPYC).", "Our DFT code, r²SCAN+rVV10 relaxation (12 atoms, 48 k-points, 5 steps): 13 s on 16 vCPUs (AMD EPYC).", "Our DFT code, r²SCAN+rVV10 single point with band energies (12 atoms, 48 k-points, bands at 49 k-points): 6 s on 16 vCPUs (AMD EPYC).", "Our DFT code, r²SCAN+rVV10 single point with band energies (12 atoms, 48 k-points, bands at 8 k-points): 16 s on 4 vCPUs (AMD EPYC).", "Together these used 9.3 vCPU-minutes."]}}